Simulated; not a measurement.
{"fragment": "Ru(EtCp)2", "formula": "RuC14H18", "covered_by": "(EtCp)*, 2 in the cell, or 1.2 a nm²", "abbreviations": {"EtCp": "ethylcyclopentadienyl, C7H9"}, "face": "Ru(10-15)", "about": "Part of a network of reactions for the thermal atomic layer deposition of Ru on itself. The slab was cut from the crystal at rev-vdW-DF2's lattice (a = 2.711, c = 4.276 Å), and is 7.2 Å thick, with its lowest 50% of atoms held. It has narrow (0001) terraces, between steps of both close-packed sorts. In rev-vdW-DF2's tests of this slab with Cl, CO and an adatom, a finer k-mesh than the energies' moved an energy of adsorption by up to 0.01 eV (0.6%), a wider cell (where the site was the same) by 0.01 eV (0.6%), and more held layers by 0.13 eV (7.0%), where the percentages are of those energies' mean size.", "method": "Plane-wave PAW DFT in our DFT code. rev-vdW-DF2 made the structures and vibrations, from starts that learned potentials proposed, and r²SCAN+rVV10, optB88-vdW and RPBE are single points on those structures. optB88-vdW is close kin to rev-vdW-DF2, so their agreement shows little. RPBE has no dispersion, so it binds large fragments too weakly, to the slab and to each other. A star marks what is adsorbed. Energies are electronic, with no zero-point energy unless they say so. PET-MAD ran with D3 dispersion. The slab is Ru100, with its lowest 50 atoms held, in a cell of 1.69 nm² by 25 Å, with a dipole correction. Its k-mesh is 2×2 shifted for structures and 2×2 shifted for energies, which are extrapolated from a Gaussian smearing of 0.2 eV. Each energy had a search for lower electronic states. rev-vdW-DF2's also tested for a magnet, and the other methods have spin only where it found one. In a bond or a structure the slab's atoms are marked (s) and the layer's (l), and z is from the slab's highest atom under the layer alone. Atoms count as bonded within 1.22 times the sum of their covalent radii plus 0.1 Å, and hollows of different stacking aren't told apart. Wavenumbers are with the slab held still, so by the reduced mass the stretch of a bond to one of its atoms is too low, by up to about half where that atom is much the lighter. The layer is held still too, so the stretch of a heavy atom's bond to one of its light atoms can be several times too low. The layer's copies are spectators, and whatever the equation names is added to them. Every structure has that same count, which stay whole on the slab but are arranged anew, and its energy is taken against the layer alone, as its own search arranged it, which needn't be the lowest way. What is added can squeeze the spectators into the rest of a small cell, which can cost more than on a wide face at this coverage. Only a metal atom that is added, bare or in a complex, may bond to spectators, and not if one of its ligands is their like. Any other bond to one counts as another species, and so as another step. Whether such a layer would form, or last at a process's temperature, isn't tested here.", "the_layer_alone_in_rev-vdW-DF2": {"copies_by_their_bonds": {"C to 1 Ru (×4); C to 2 Ru": 1, "C to 1 Ru (×4)": 1}}, "known_errors": ["Against 9 binding energies of H, O and small molecules on Ru, Rh and Ir, derived from measurements, the mean absolute error was 0.33 eV (29% of the mean size) in rev-vdW-DF2, 0.49 (43%) in r²SCAN+rVV10, 0.33 (29%) in optB88-vdW and 0.29 (25%) in RPBE. In rev-vdW-DF2, all of them were too strong. RPBE's error is mostly that of NH₃ and two alkanes, which it binds too weakly or not at all. In rev-vdW-DF2, 7 differences between them of over 0.2 eV (0.61 on average) were 25% off, and 100% had the right sign. So rev-vdW-DF2 missed our pass mark (0.2 eV and 25%, with differences under 50% off and 85% right in sign). Trends between faces are barely tested. No measured case had a halogen, a precursor or a large ligand, or was on Mo or a compound.", "In all 26 whole reactions that were checked against tabulated enthalpies (of metal halides, carbonyls and RuO₄), all four methods put the way from the gaseous precursor to the film too far uphill, by a mean 1.6 to 1.9 eV a molecule (47% to 57% of the mean size). Their spread doesn't show this error, and how it's shared among the steps is unknown.", "That check is of clean faces. Among spectators only two values were checked, water's binding among O on Ru and CO's barrier to burning among O on Rh (with 0.44 of a layer, against the measured 0.5), and the mean absolute error was 0.18 eV (20% of the mean size) in rev-vdW-DF2, 0.33 (37%) in r²SCAN+rVV10, 0.18 (21%) in optB88-vdW and 0.27 (30%) in RPBE. These are too few for a pass.", "A lower arrangement may exist. A fragment that is no step's reactant has seldom had such a start.", "Of 161 random states and tops on covered faces, a search twice as long from another seed found one lower by over 0.1 eV for 29 (18%), by 1.12 eV at most, and only a higher one for 25. It found one for 1 of the 2 that had none.", "In 14 random cases with no spin in the narrower cells, VASP's r²SCAN+rVV10 gave the saddles' heights over their two ends within 0.008 eV of this program's on average (1.0% of their mean size), and 0.04 eV at worst."], "search": "The learned potential PET-MAD relaxed 56 starts, and then 32 changes to the lowest. The starts brought the free molecule down onto the layer or into a hole in it, or took its poses from the clean face, so a lower form may lie behind a barrier. One more had DFT's state on the clean face, held while the spectators settled. Another learned potential relaxed the lowest again. DFT relaxed 6 of the proposed structures. The given state is from one that was taken from the path of a step.", "reaction": "Ru(EtCp)2(g) → Ru(EtCp)2*", "its_energy_eV": {"covered": {"rev-vdW-DF2": -2.57, "r²SCAN+rVV10": -2.98, "optB88-vdW": -2.59, "RPBE": 0.33, "range": "3.31 eV, 156% of their mean size (0.41 eV without RPBE)", "signs": "differ, but only by RPBE's"}, "clean": {"rev-vdW-DF2": -3.07, "r²SCAN+rVV10": -3.64, "optB88-vdW": -2.86, "RPBE": 0.29}}, "rise_from_the_clean_face_eV": {"rev-vdW-DF2": 0.5, "r²SCAN+rVV10": 0.66, "optB88-vdW": 0.27, "RPBE": 0.04, "range": "0.62 eV, 169% of their mean size (0.39 eV without RPBE)", "signs": "agree"}, "entrance": "PET-MAD pressed the molecule through the layer onto the slab and lifted it off in several ways, and DFT relaxed only the highest point of the lowest one or two, with the height of its centre held and springs that keep its bonds from stretching far, which can raise it. A point whose layer then moved by over 0.8 Å is passed over, so the easiest way in may be lower. It lay 5.1 Å from the slab, and at -0.25 eV against the free molecule in rev-vdW-DF2. So no clear barrier over the gas was seen, but the potential may hide one further in. The layer moved by up to 0.6 Å in that relaxation, so a point further in may lie higher.", "in_rev-vdW-DF2": {"bonded": "Ru to 3 Ru; C to 1 Ru (×5)", "bonded_on_the_clean_face": "Ru to 5 Ru; C to 1 Ru (×3); C to 2 Ru (×2); H to 1 Ru", "bonds_to_the_slab_Å": {"Ru1–Ru(s)": [2.57, 2.61, 2.79], "C25–Ru(s)": [2.21], "C26–Ru(s)": [2.37], "C28–Ru(s)": [2.1], "C30–Ru(s)": [2.47], "C32–Ru(s)": [2.22]}, "own_bonds_Å": {"C2–C6": 1.53, "Ru1–C9": 2.22, "C6–C9": 1.5, "Ru1–C10": 2.2, "C9–C10": 1.44, "Ru1–C12": 2.24, "C10–C12": 1.44, "Ru1–C14": 2.25, "C12–C14": 1.42, "Ru1–C16": 2.22, "C9–C16": 1.44, "C14–C16": 1.44, "C18–C22": 1.53, "C22–C25": 1.5, "C25–C26": 1.44, "Ru1–C28": 2.39, "C26–C28": 1.49, "Ru1–H29": 1.86, "C28–H29": 1.17, "C28–C30": 1.47, "C25–C32": 1.44, "C30–C32": 1.43}, "bader_charge_e": -0.34, "bader_charges_e": {"Ru1": 0.33, "C2": 0.03, "C6": 0.07, "C9": -0.07, "C10": -0.13, "C12": -0.09, "C14": -0.1, "C16": -0.12, "C18": 0.03, "C22": 0.06, "C25": -0.09, "C26": -0.15, "C28": -0.21, "C30": -0.11, "C32": -0.12}, "work_function_eV": {"the_layer_alone": 3.96, "with_it": 3.46}, "wavenumbers_cm-1": "44 53 57 60 69 81 101 112 120 138 144 153 170 190 215 221 222 267 295 306 336 343 359 414 425 526 537 562 588 621 625 719 740 754 765 771 790 795 805 810 828 842 869 880 890 935 961 966 991 1003 1017 1019 1033 1035 1044 1052 1126 1148 1163 1177 1205 1209 1236 1248 1289 1291 1326 1329 1342 1349 1353 1361 1373 1386 1391 1418 1433 1440 1442 1449 1450 2278 2774 2806 2903 2921 2925 2938 2990 3003 3003 3007 3015 3030 3075 3106 3118 3130 3158", "to_the_nearest_spectators_Å": ["H31–H(l) 1.91", "H3–H(l) 2.46"], "structure_Å": "Ru1 0.00 0.00 1.74; C2 -1.39 -3.10 3.41; H3 -1.71 -4.15 3.53; H4 -1.92 -2.68 2.54; H5 -1.71 -2.54 4.30; C6 0.12 -3.02 3.20; H7 0.40 -3.58 2.28; H8 0.64 -3.53 4.03; C9 0.67 -1.63 3.08; C10 1.76 -1.23 2.22; H11 2.31 -1.90 1.55; C12 2.10 0.14 2.50; H13 2.88 0.71 1.99; C14 1.23 0.59 3.53; H15 1.20 1.60 3.95; C16 0.34 -0.48 3.87; H17 -0.44 -0.44 4.63; C18 -2.33 5.46 3.99; H19 -3.13 4.94 4.54; H20 -1.37 5.01 4.28; H21 -2.33 6.51 4.31; C22 -2.54 5.36 2.47; H23 -1.76 5.92 1.94; H24 -3.50 5.86 2.20; C25 -2.55 3.93 2.00; C26 -1.38 3.15 1.67; H27 -0.37 3.56 1.65; C28 -1.68 1.70 1.80; H29 -1.16 1.11 2.67; C30 -3.15 1.68 1.90; H31 -3.74 0.78 2.06; C32 -3.65 3.01 2.09; H33 -4.67 3.27 2.38; Ru(s) 0.78 0.58 -0.88; Ru(s) -1.72 0.76 -0.08; Ru(s) -0.48 -1.65 -0.17; Ru(s) -3.03 3.21 -0.03; H(l) -4.64 -0.82 1.53; H(l) -2.15 -5.55 1.56"}, "doubts": ["Some of these results are doubtful; see the notes after them."], "notes_on_the_results": {"doubts": ["Ru(EtCp)2* has a ring that lies on the surface, and holds its Ru by only one carbon, so it's well on the way to splitting.", "In rev-vdW-DF2 2 of 6 starts of Ru(EtCp)2* didn't stay as they were. The lowest of those became Ru(EtCp)* + (EtCp)*, 0.30 eV below the given state, which may be short-lived.", "Ru(EtCp)2* on the clean face has a ring that lies on the slab, and holds its Ru by only one carbon, so it's well on the way to splitting."]}, "run_times": ["a search for a fragment's layers with the learned potential PET-MAD (260 atoms): 8,901 s on 16 vCPUs (AMD EPYC).", "anneals by molecular dynamics, and relaxations with a learned potential, and not DFT (132 atoms): 104 s on one shared H100.", "relaxations with a learned potential, and not DFT, 2 runs (132 to 165 atoms): 2 s each on one shared H100.", "rev-vdW-DF2 relaxation of a slab in our DFT code, 10 runs (132 to 165 atoms): 481 to 2,416 s each on 16 vCPUs (AMD EPYC, Intel Xeon).", "rev-vdW-DF2 single point on a slab in our DFT code, with a search for lower electronic states, 7 runs (132 to 165 atoms): 103 to 1,828 s each on 16 vCPUs (AMD EPYC, Intel Xeon).", "a search for a fragment's poses with the learned potential PET-MAD (133 atoms): 1,521 s on 16 vCPUs (AMD EPYC).", "a search for a fragment's poses among spectators with the learned potential PET-MAD (165 atoms): 2,425 s on 16 vCPUs (AMD EPYC).", "a search for spectators' places around a held fragment with the learned potential PET-MAD (165 atoms): 422 s on 16 vCPUs (Intel Xeon).", "r²SCAN+rVV10 single point on a slab in our DFT code, with a search for lower electronic states, 4 runs (132 to 165 atoms): 431 to 1,369 s each on 16 vCPUs (AMD EPYC, Intel Xeon).", "optB88-vdW single point on a slab in our DFT code, with a search for lower electronic states, 4 runs (132 to 165 atoms): 94 to 318 s each on 16 vCPUs (AMD EPYC, Intel Xeon).", "RPBE single point on a slab in our DFT code, with a search for lower electronic states, 4 runs (132 to 165 atoms): 110 to 288 s each on 16 vCPUs (AMD EPYC, Intel Xeon).", "rev-vdW-DF2 force constants of an adsorbate by finite differences in our DFT code, 6 runs (165 atoms): 1,565 to 3,104 s each on 16 vCPUs (AMD EPYC, Intel Xeon).", "rev-vdW-DF2 relaxation with a molecule's height held in our DFT code, with the learned potential PET-MAD choosing the steps, 2 runs (165 atoms): 718 to 1,273 s each on 16 vCPUs (AMD EPYC, Intel Xeon)."]}